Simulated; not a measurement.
{"formula": "RaGdFe2O5", "space_group": "P4/mmm", "property": "Mössbauer parameters", "of": {"nucleus": "155Gd"}, "method": {"name": "r²SCAN", "program": "dft", "known_error": "In our tests its isomer shifts missed 17 measured ones by 0.02 mm/s on average, of a range of 0.7."}, "notes": ["The parameters are for atoms at rest. Velocities are for the γ ray of 86.5 keV. They are calculated without the U, on the structure and in the magnetic order that r²SCAN+U gave. The coupling is eQVzz, for the ground level's tabulated quadrupole moment Q of +1270 mb (Stone, IAEA, INDC(NDS)-0833, 2021).", "The isomer shift is against a source in SmPd₃, from the density at the nucleus by a straight line that is fitted to the measured shifts of 17 sites. Thirteen of those sites are in closely related silicides, and none is in an oxide. In our tests on three metals, Vzz was 0.4 to 1.6 times the measured one.", "Spin–orbit coupling is left out, which can move the gradients at and beside Gd. In our tests it moved some heavy elements' by next to nothing, and Bi's in Bi₂Se₃ by over half.", "The gradients are those of the magnetic state, whose order, uneven filling of the orbitals or slight distortion can give a site a gradient or an asymmetry that the structure's symmetry forbids.", "The remaining notes are on the crystal's structure and ground state.", "Nearly all the compounds of Ra from which the hull is built are copies of like elements' compounds, so a missing competing phase is likelier than usual.", "In our tests on oxides, the gap in r²SCAN with a U missed measured ones by 0.5 eV on average, and was about as often too wide as too narrow.", "r²SCAN+U can choose the wrong magnetic order, or give one to a crystal that really has none."], "caution": "The crystal's structure or ground state is in some doubt; see the notes after the results.", "values": {"sites": {"Gd": {"isomer_shift_mm_per_s": 0.59, "quadrupole_coupling_mm_per_s": 0.99, "Vzz_1e21_V_per_m2": 2.24, "asymmetry": 0.22, "Vzz_axis": "along c"}}}, "structure": {"cell": {"a": 3.974, "c": 7.57}, "sites": [["Ra", "1a", 0, 0, 0], ["Gd", "1b", 0, 0, 0.5], ["Fe", "2h", 0.5, 0.5, 0.2713], ["O", "1c", 0.5, 0.5, 0], ["O", "4i", 0, 0.5, 0.3108]], "relaxed_in": "r²SCAN+U (U = 2.5 eV on Fe)", "starting_structure": "a guess, made by putting other elements into another crystal's structure, with its cell estimated from like compounds, by learned potentials and a fit to DFT's volumes"}, "ground_state": {"method": "r²SCAN+U", "program": "dft", "energy_above_hull_meV_per_atom": 24, "magnetic_order": "antiferromagnetic"}, "notes_on_the_results": {"notes": ["No hyperfine field is given, since in our tests at Eu and Gd its contact part was 3 to 8 times the whole measured field.", "The remaining notes are on the crystal's structure and ground state.", "The lowest calculated mixture of competing phases rests on the fitted energy of Fe, with which that metal's compounds are usually off by 0.1 eV for each of its atoms, and seldom by over 0.3. Alloys and other metal-rich compounds of Fe are left out in r²SCAN+U, and one of them might lower the mixture."]}, "run_times": {"this_property": ["r²SCAN single point (18 atoms, 36 k-points, spin-polarised): 27 s on 4 vCPUs (Intel Xeon).", "r²SCAN single point (18 atoms, 200 k-points, spin-polarised): 27 s on 16 vCPUs (AMD EPYC).", "r²SCAN single point with electric field gradients (18 atoms, 200 k-points, spin-polarised): 27 s on 16 vCPUs (Intel Xeon).", "Together these used 16 vCPU-minutes."]}}